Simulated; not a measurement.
{"material": "Nb(110) on Mg-ended KMgF₃(001) (cubic perovskite structure)", "family": "metal films on oxides and halides", "design": {"metal": "Nb(110)", "substrate": "KMgF3(001):Mg"}, "interface": "Nb(110) on Mg-ended KMgF₃(001) (cubic perovskite structure)", "metal_structure": "bcc", "model": "A clean film on a clean face, at 0 K. It is strained to a common cell with at least six of its atoms to a layer, and never to a smaller one or a multiple of that, even where the two lattices match, so it usually meets the face at many different sites. The work of adhesion is the work to part them, or twice the metal's surface energy if that is less. The contact angle follows from it by the Young–Dupré equation.", "method": "r²SCAN+rVV10 with PAW at 450 eV, in the DFT code. The learned potential PET-MAD searched for the face's reconstruction and the film's placing, and DFT relaxed the lowest that it found, with the ceramic's lower half held and the film's outer layers rigid. There is no dipole correction. Each material's crystal and surface energy, and an insulator's band edges, were calculated once beforehand, and aren't among this design's timed runs.", "check_against_measurements": {"summary": "The work of adhesion was compared with published wetting, mostly read at second hand (Harding 1970, Ogino 1973, Li 1992, Gladkikh 2015, and others). Nearly all is of liquid drops, whose works were divided by 0.78, the median ratio of the liquids' measured tensions to the calculated surface energies. On 46 pairs, changes were 0.73 J/m² off, against 0.84 for predicting none, but changes of substrate alone were no better than predicting none, and Fe, Co and Ni on silica came out about 1 J/m² too low. So the least change is supported only for a change of metal. A single contact angle, fitted to all pairs, does better, at 0.60. Pairs that reacted in the laboratory were left out, though some are allowed here, such as Ti on MgO. The angle was not scored, and the height and the barrier are unchecked. Three pairs that were found later, on Y₂O₃ and BaTiO₃, were missed by 0.4 to 0.6 J/m², and leave those figures nearly as they are. Only 16 of the listed crystals were compared, so the rest are unchecked, as are films of Sb, Bi and compounds.", "properties": {"work of adhesion": {"bar": "missed, with an error in a change of 0.73 J/m² where at most 0.45 was allowed, and 73% of signs right where 80% were needed", "least_change_taken_as_resolved": "0.8 J/m²"}}, "failed": {"a work of adhesion's change between two substrates": "an error in a change of 0.68 J/m², against a bar of 0.45 and 0.60 for predicting no change"}}, "warnings": ["This face's ending names its highest atoms, or an ionic crystal's highest cation, which needn't make up its whole outer plane."], "work_of_adhesion_J_per_m2": 0.62, "work_to_part_J_per_m2": 0.62, "work_to_part_before_sides_relax_J_per_m2": 1.06, "work_to_part_by_PET_MAD_J_per_m2": 0.4, "given_back_as_sides_relax_J_per_m2": {"film": 0.19, "ceramic": 0.26}, "contact_angle_degrees": 139, "metal_surface_energy_J_per_m2": 2.48, "ceramic_surface_energy_mean_of_both_faces_J_per_m2": 0.71, "first_layer_above_highest_ceramic_atom_angstrom": 2.47, "first_layer_to_nearest_ceramic_atom": {"Nb–K": {"least_angstrom": 4.67, "mean_angstrom": 4.96, "film_atoms": 10, "film_atoms_near_the_least": 6, "near_means_within_angstrom": 0.35}, "Nb–F": {"least_angstrom": 2.35, "mean_angstrom": 2.73, "film_atoms": 10, "film_atoms_near_the_least": 6, "near_means_within_angstrom": 0.35}, "Nb–Mg": {"least_angstrom": 3.04, "mean_angstrom": 3.17, "film_atoms": 10, "film_atoms_near_the_least": 10, "near_means_within_angstrom": 0.35}}, "in_the_top_angstrom_of_a_cell_of_the_bare_face": "2 F and 1 Mg", "area_angstrom2": 78.5, "film_principal_strains": [0.028, -0.0057], "angle_as_laid_between_film_shortest_in_plane_bond_and_face_shortest_repeat_degrees": 15.9, "k_mesh": [5, 2, 1], "electron_barrier_with_HSE06_edges_eV": 3.3, "ceramic_HSE06_gap_on_its_mesh_eV": 9.72, "barrier_range_over_the_middle_atoms_eV": 0.33, "barrier_definition": "The bulk's HSE06 conduction edge, lined up on the electrostatic potential at the slab's middle atoms, less the slab's r²SCAN+rVV10 Fermi level. The range is the span of those atoms' line-ups. That span is between single sites of a thin, relaxed slab, and isn't the mean's error. In 173 test designs the innermost atoms alone moved the mean by at most about 0.25 eV.", "bulk_HSE06_and_r2SCAN_edges_seconds_on_16_CPUs": 21, "crystals": ["KMgF₃ is indexed in Pm-3m, with a = 3.962 Å, as DFT relaxed it. It started from the Crystallography Open Database's entry 9006966, which PET-MAD relaxed first."], "structure_relaxed_by_PET_MAD": {"cell_angstrom": [[3.962, 3.962, 0.0], [-11.886, 7.924, 0.0], [0.0, 0.0, 30.575]], "elements": ["K", "K", "K", "K", "K", "F", "F", "F", "F", "F", "Mg", "Mg", "Mg", "Mg", "Mg", "F", "F", "F", "F", "F", "F", "F", "F", "F", "F", "K", "K", "K", "K", "K", "F", "F", "F", "F", "F", "Mg", "Mg", "Mg", "Mg", "Mg", "F", "F", "F", "F", "F", "F", "F", "F", "F", "F", "K", "K", "K", "K", "K", "F", "F", "F", "F", "F", "Mg", "Mg", "Mg", "Mg", "Mg", "F", "F", "F", "F", "F", "F", "F", "F", "F", "F", "Nb", "Nb", "Nb", "Nb", "Nb", "Nb", "Nb", "Nb", "Nb", "Nb", "Nb", "Nb", "Nb", "Nb", "Nb", "Nb", "Nb", "Nb", "Nb", "Nb", "Nb", "Nb", "Nb", "Nb", "Nb", "Nb", "Nb", "Nb", "Nb", "Nb", "Nb", "Nb", "Nb", "Nb", "Nb", "Nb", "Nb", "Nb", "Nb", "Nb"], "positions_angstrom": [[-7.924, 7.924, 5.567], [-3.962, 3.962, 5.567], [-3.962, 7.924, 5.567], [-11.886, 7.924, 5.567], [0.0, 3.962, 5.567], [-5.943, 9.905, 5.5], [-1.981, 5.943, 5.5], [-5.943, 5.943, 5.5], [1.981, 1.981, 5.5], [-1.981, 1.981, 5.5], [-5.943, 9.906, 7.466], [-1.981, 5.943, 7.466], [-5.943, 5.943, 7.466], [1.981, 1.981, 7.466], [-1.981, 1.981, 7.466], [-7.924, 9.905, 7.494], [-3.962, 5.943, 7.494], [-7.924, 5.943, 7.494], [0.0, 1.981, 7.494], [0.0, 5.943, 7.494], [-5.943, 7.924, 7.494], [-1.981, 3.962, 7.494], [-5.943, 3.962, 7.494], [-9.905, 7.924, 7.494], [1.981, 3.962, 7.494], [-7.924, 7.924, 9.465], [-3.962, 3.962, 9.465], [-3.962, 7.924, 9.465], [0.0, 0.0, 9.465], [0.0, 3.962, 9.465], [-5.943, 9.905, 9.465], [-1.981, 5.943, 9.465], [-5.943, 5.943, 9.465], [1.981, 1.981, 9.465], [-1.981, 1.981, 9.465], [-5.932, 9.915, 11.431], [-1.971, 5.929, 11.428], [-5.95, 5.957, 11.427], [1.982, 1.981, 11.44], [-1.989, 1.97, 11.43], [-7.918, 9.919, 11.519], [-3.961, 5.941, 11.52], [-7.929, 5.962, 11.456], [-0.003, 1.965, 11.518], [0.009, 5.922, 11.458], [-5.941, 7.943, 11.484], [-1.982, 3.941, 11.483], [-5.943, 3.961, 11.502], [-9.903, 7.932, 11.512], [1.98, 3.952, 11.51], [-7.907, 7.974, 13.391], [-3.994, 3.951, 13.367], [-3.925, 7.93, 13.369], [0.003, -0.003, 13.409], [-0.011, 3.911, 13.389], [-5.89, 9.921, 13.515], [-1.846, 5.851, 13.452], [-6.072, 6.029, 13.453], [1.983, 1.984, 13.529], [-2.028, 1.958, 13.517], [-5.84, 10.008, 15.464], [-2.055, 5.912, 15.397], [-5.862, 5.964, 15.397], [1.981, 1.983, 15.506], [-2.071, 1.883, 15.465], [-7.791, 9.635, 15.644], [-3.959, 5.941, 15.103], [-7.84, 6.396, 15.636], [-0.114, 2.247, 15.632], [-0.069, 5.477, 15.642], [-5.453, 8.03, 15.647], [-2.463, 3.856, 15.638], [-5.941, 3.956, 15.371], [-10.157, 7.991, 15.502], [2.247, 3.898, 15.514], [-9.506, 11.567, 18.126], [-6.331, 12.215, 18.133], [-11.819, 13.102, 17.973], [-8.433, 14.252, 17.98], [-14.253, 14.458, 18.382], [-10.794, 15.78, 17.926], [-16.922, 15.93, 17.92], [-13.448, 17.248, 18.385], [-19.283, 17.448, 17.977], [-15.895, 18.6, 17.981], [-7.91, 11.891, 20.356], [-8.754, 9.077, 20.34], [-10.22, 13.538, 20.336], [-11.03, 10.744, 20.34], [-12.592, 15.039, 20.409], [-13.371, 12.288, 20.376], [-15.109, 16.667, 20.407], [-15.833, 13.873, 20.44], [-17.483, 18.167, 20.337], [-18.295, 15.455, 20.375], [-9.495, 11.299, 22.745], [-6.325, 12.488, 22.745], [-11.872, 12.884, 22.745], [-8.702, 14.072, 22.745], [-14.249, 14.469, 22.745], [-11.08, 15.657, 22.745], [-16.627, 16.054, 22.745], [-13.457, 17.242, 22.745], [-19.004, 17.638, 22.745], [-15.834, 18.827, 22.745], [-7.91, 11.893, 25.075], [-8.702, 9.12, 25.075], [-10.287, 13.478, 25.075], [-11.08, 10.705, 25.075], [-12.665, 15.063, 25.075], [-13.457, 12.29, 25.075], [-15.042, 16.648, 25.075], [-15.834, 13.874, 25.075], [-17.419, 18.233, 25.075], [-18.212, 15.459, 25.075]]}, "structure_relaxed_by_DFT": {"cell_angstrom": [[3.962, 3.962, 0.0], [-11.886, 7.924, 0.0], [0.0, 0.0, 30.575]], "elements": ["K", "K", "K", "K", "K", "F", "F", "F", "F", "F", "Mg", "Mg", "Mg", "Mg", "Mg", "F", "F", "F", "F", "F", "F", "F", "F", "F", "F", "K", "K", "K", "K", "K", "F", "F", "F", "F", "F", "Mg", "Mg", "Mg", "Mg", "Mg", "F", "F", "F", "F", "F", "F", "F", "F", "F", "F", "K", "K", "K", "K", "K", "F", "F", "F", "F", "F", "Mg", "Mg", "Mg", "Mg", "Mg", "F", "F", "F", "F", "F", "F", "F", "F", "F", "F", "Nb", "Nb", "Nb", "Nb", "Nb", "Nb", "Nb", "Nb", "Nb", "Nb", "Nb", "Nb", "Nb", "Nb", "Nb", "Nb", "Nb", "Nb", "Nb", "Nb", "Nb", "Nb", "Nb", "Nb", "Nb", "Nb", "Nb", "Nb", "Nb", "Nb", "Nb", "Nb", "Nb", "Nb", "Nb", "Nb", "Nb", "Nb", "Nb", "Nb"], "positions_angstrom": [[-7.924, 7.924, 5.567], [-3.962, 3.962, 5.567], [-3.962, 7.924, 5.567], [-11.886, 7.924, 5.567], [0.0, 3.962, 5.567], [-5.943, 9.905, 5.5], [-1.981, 5.943, 5.5], [-5.943, 5.943, 5.5], [1.981, 1.981, 5.5], [-1.981, 1.981, 5.5], [-5.943, 9.906, 7.466], [-1.981, 5.943, 7.466], [-5.943, 5.943, 7.466], [1.981, 1.981, 7.466], [-1.981, 1.981, 7.466], [-7.924, 9.905, 7.494], [-3.962, 5.943, 7.494], [-7.924, 5.943, 7.494], [0.0, 1.981, 7.494], [0.0, 5.943, 7.494], [-5.943, 7.924, 7.494], [-1.981, 3.962, 7.494], [-5.943, 3.962, 7.494], [-9.905, 7.924, 7.494], [1.981, 3.962, 7.494], [-7.924, 7.924, 9.465], [-3.962, 3.962, 9.465], [-3.962, 7.924, 9.465], [0.0, 0.0, 9.465], [0.0, 3.962, 9.465], [-5.943, 9.905, 9.465], [-1.981, 5.943, 9.465], [-5.943, 5.943, 9.465], [1.981, 1.981, 9.465], [-1.981, 1.981, 9.465], [-5.93, 9.913, 11.44], [-1.971, 5.923, 11.444], [-5.95, 5.963, 11.443], [1.983, 1.981, 11.453], [-1.991, 1.973, 11.44], [-7.917, 9.922, 11.49], [-3.96, 5.943, 11.495], [-7.927, 5.96, 11.425], [-0.003, 1.965, 11.491], [0.007, 5.926, 11.425], [-5.941, 7.945, 11.436], [-1.979, 3.941, 11.438], [-5.941, 3.962, 11.492], [-9.898, 7.93, 11.482], [1.978, 3.956, 11.48], [-7.916, 7.993, 13.421], [-3.991, 3.935, 13.386], [-3.926, 7.949, 13.386], [0.004, -0.0, 13.42], [-0.001, 3.894, 13.422], [-5.885, 9.89, 13.468], [-1.838, 5.804, 13.424], [-6.078, 6.082, 13.423], [1.986, 1.986, 13.472], [-2.032, 1.99, 13.47], [-5.811, 10.026, 15.423], [-2.056, 5.917, 15.378], [-5.858, 5.966, 15.377], [1.989, 1.978, 15.472], [-2.098, 1.861, 15.425], [-7.779, 9.708, 15.613], [-3.958, 5.942, 15.016], [-7.821, 6.387, 15.573], [-0.13, 2.182, 15.61], [-0.09, 5.5, 15.579], [-5.452, 8.058, 15.648], [-2.455, 3.829, 15.645], [-5.938, 3.961, 15.206], [-10.076, 7.992, 15.329], [2.171, 3.893, 15.347], [-9.466, 11.456, 18.196], [-6.366, 12.33, 18.209], [-11.781, 13.041, 18.045], [-8.478, 14.216, 17.997], [-14.278, 14.477, 18.373], [-10.873, 15.748, 17.949], [-16.841, 15.954, 17.945], [-13.433, 17.231, 18.372], [-19.238, 17.488, 18.0], [-15.935, 18.663, 18.049], [-7.917, 11.891, 20.365], [-8.763, 9.074, 20.316], [-10.224, 13.548, 20.296], [-11.029, 10.746, 20.316], [-12.592, 15.076, 20.378], [-13.382, 12.291, 20.327], [-15.12, 16.631, 20.379], [-15.837, 13.873, 20.414], [-17.491, 18.157, 20.296], [-18.295, 15.453, 20.326], [-9.498, 11.297, 22.653], [-6.328, 12.485, 22.653], [-11.875, 12.882, 22.653], [-8.705, 14.07, 22.653], [-14.252, 14.466, 22.653], [-11.083, 15.655, 22.653], [-16.63, 16.051, 22.653], [-13.46, 17.24, 22.653], [-19.007, 17.636, 22.653], [-15.837, 18.825, 22.653], [-7.913, 11.891, 24.984], [-8.706, 9.118, 24.984], [-10.29, 13.476, 24.984], [-11.083, 10.702, 24.984], [-12.668, 15.061, 24.984], [-13.46, 12.287, 24.984], [-15.045, 16.646, 24.984], [-15.837, 13.872, 24.984], [-17.422, 18.23, 24.984], [-18.215, 15.457, 24.984]]}, "run_times": ["search of a film's placings with PET-MAD (115 atoms): 189 s on 16 vCPUs (Intel Xeon).", "r²SCAN+rVV10 relaxation of a slab, 5 runs (40 to 115 atoms): 48 to 766 s each on 16 vCPUs (AMD EPYC, Intel Xeon).", "r²SCAN+rVV10 levels of a slab (115 atoms): 68 s on 16 vCPUs (AMD EPYC)."]}